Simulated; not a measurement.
{"formula": "La4As2O4S5", "space_group": "P1", "property": "refractive index and optical absorption", "method": {"name": "r²SCAN by independent particles, moved to HSE06's gap, without excitons, local fields, phonons or spin–orbit coupling", "program": "dft", "known_error": "In our tests on 54 crystals with direct gaps over 1.2 eV, it missed the refractive index measured below the gap by 3% on average, while Abbe numbers were about a quarter too high, and absorption near the edge was often only half the measured."}, "notes": ["Local fields, which are strong in a molecule or a molecular ion, would lower the index most along its bonds, and can halve the birefringence. r²SCAN misplaces the f levels of La, so the transitions from or to them are unreliable.", "The onsets share the error of HSE06's gap. In our tests on 150 semiconductors to which it gave 1 to 4 eV, HSE06 missed the measured gap by 0.3 eV on average, and was up to about 1 eV too narrow in ionic ones.", "Coordinates of k are in the reciprocal axes of the conventional cell.", "The remaining notes are on the crystal's structure and ground state.", "The gap in r²SCAN is typically 20 to 30% too narrow, by our tests."], "caution": "The crystal's structure or ground state is in some doubt; see the notes after the results.", "structure": {"cell": {"a": 4.19, "b": 8.306, "c": 9.572, "alpha": 100.17, "beta": 104.66, "gamma": 92.24}, "sites": [["La", "1a", 0, 0, 0], ["La", "1a", 0.0089, 0.4961, 0.9889], ["La", "1a", 0.3453, 0.1878, 0.7309], ["La", "1a", 0.3503, 0.6951, 0.7333], ["As", "1a", 0.6344, 0.9479, 0.3474], ["As", "1a", 0.9014, 0.3907, 0.369], ["O", "1a", 0.4285, 0.4695, 0.8575], ["O", "1a", 0.4327, 0.9724, 0.8719], ["O", "1a", 0.926, 0.2172, 0.8624], ["O", "1a", 0.9342, 0.7253, 0.8667], ["S", "1a", 0.086, 0.1383, 0.3808], ["S", "1a", 0.5248, 0.2996, 0.1539], ["S", "1a", 0.7236, 0.7532, 0.1745], ["S", "1a", 0.7192, 0.423, 0.5729], ["S", "1a", 0.781, 0.8895, 0.5735]], "relaxed_in": "r²SCAN", "starting_structure": "a calculated one from the Materials Project"}, "values": {"refractive_index_at_long_wavelengths": 2.42, "electronic_permittivity": 5.85, "refractive_index_at_589_nm": 2.57, "refractive_index_at_589_nm_by_polarisation": {"at 44° from a": 2.47, "at 55° from c": 2.56, "at 43° from c": 2.68}, "birefringence_at_long_wavelengths": 0.176, "birefringence_at_589_nm": 0.214, "abbe_number": null, "onset_of_direct_absorption_at_1_per_μm_eV": 2.75, "onset_above_band_gap_eV": 0.12, "onset_of_direct_absorption_at_10_per_μm_eV": 3.46, "direct_absorption_at_589_nm_per_μm": 0, "efficiency_of_an_ideal_solar_cell_0.5_μm_thick_by_direct_absorption_percent": 7.5}, "ground_state": {"method": "r²SCAN", "program": "dft", "energy_above_hull_meV_per_atom": 47, "magnetic_order": "none"}, "notes_on_the_results": {"notes": ["Every transition is moved up by 0.57 eV, which makes the least direct gap 2.75 eV, as in HSE06. The band gap in HSE06 is 2.63 eV, and without phonons nothing is absorbed between the two.", "The transition across r²SCAN's least direct gap, at a point near k = (0.49, 0.08, −0.34), is weak: its Kane energy 2|p|²/m is 0.37 eV, as a mean over polarisations. The first transition at that point whose mean Kane energy is 1 eV or more lies 2.21 eV higher.", "Some polarisation reaches 1 per μm at 2.75 eV, and at 3.20 eV all of them do, a spread of 0.45 eV. The first polarisation lies at 17° from a and the last at 10° from c, 88° apart.", "Up to 10 eV, the mean ε₂, smoothed, has peaks of 1.1 at 2.9 eV, 7.1 at 5.0 eV and 7.4 at 8.0 eV.", "The mean index rises by 0.1622 from 656 to 486 nm, for an Abbe number of 9.7, which doesn't count, since the crystal absorbs at or near those wavelengths.", "Sunlight (AM1.5G) offers 4.7 mA/cm² above the band gap of 2.63 eV, of which a film 500 nm thick on a mirror, with no reflection at its front, absorbs 3.5 by direct transitions. With only the radiative loss of a perfect absorber with that gap, a film's efficiency would be 7.5%.", "The remaining notes are on the crystal's structure and ground state.", "The crystal's relaxation moved far from the starting structure."]}, "run_times": {"this_property": ["HSE06 single point with band energies (15 atoms, 30 k-points, bands at 9 k-points): 47 s on 16 vCPUs (AMD EPYC).", "r²SCAN single point with independent-particle optics (15 atoms, 63 k-points, 109 empty bands): 18 min on 4 vCPUs (AMD EPYC).", "r²SCAN single point with independent-particle optics (15 atoms, 63 k-points, 1 k-point for the optics, 73 empty bands): 24 s on 16 vCPUs (AMD EPYC).", "Together these used 92 vCPU-minutes."]}}